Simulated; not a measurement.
{"material": "amorphous Ta₀.₇Mg₀.₃O₂.₀₅ on GaN", "family": "amorphous insulators on GaN and silicon carbide", "design": {"channel": "GaN", "host": "Ta", "guest": "Mg", "share": 0.3, "nitrogen": 0}, "what": "one cell of amorphous Ta₀.₇Mg₀.₃O₂.₀₅", "formula": "Mg10Ta24O70", "method": "Quenched from the melt with the learned potential PET-MAD, which also gave the vibrations, and relaxed with its cell in r²SCAN (our DFT code). The gap with vibrations is from one snapshot, so its difference from the gap at rest is noisy. A gap is at Γ. It passes over one filled level for every 20 anions, and up to as many empty ones that are spread over fewer than ten atoms. The optical permittivity is from r²SCAN in VASP.", "check_against_measurements": {"summary": "Barriers for holes were compared with 18 photoemission values from three groups, mostly of simple oxides on GaN. A change of insulator within one group's values was 0.63 eV off, against 1.03 eV for predicting no change, but among the metal oxides alone it was hardly better than predicting no change. Barriers for electrons failed the same check (1.6 eV off, no better than no change), and oxynitrides, the interface's own dipole and the other properties are unchecked.", "properties": {"barrier for holes": {"bar": "missed, with an error in a change of 0.63 eV, where 0.5 was allowed and predicting no change gives 1.03", "least_change_taken_as_resolved": "0.65 eV"}}, "failed": {"barrier for electrons": "an error in a change of 1.63 eV, against a bar of 0.50 and 1.60 for predicting no change"}}, "known_limit": "Against 12 measured cases on GaN and SiC, ten of this method's conduction edges were within about 0.8 eV, as often high as low. MgO's was about 3 eV too low, and that of an oxide of Al and Ti 1.5 eV too high. So a change in the barrier for electrons between insulators was no better than predicting none.", "caveats": ["By our own rule, a cell is partly crystallised if its cations' strongest Bragg peak is over half a perfect crystal's. Glassy ones have 0.15 to 0.4 of it, and some lie between.", "The hybrid's gaps of these glasses can miss those of real films by about 2 eV either way. Silica's is 9.9 eV against a measured 8.9 (Afanas'ev and Stesmans, 2000), and MgO's barriers on GaN are 2.3 eV for holes and 0.1 for electrons, against a measured 1.2 and 2.8 (Supardan and colleagues, 2019)."], "quench_ps": 14.1, "partly_crystallised": false, "density_g_cm3": 6.044, "optical_permittivity_zz": 3.525, "gap_ev": {"r2scan": 4.159, "hse06": 5.235, "dielectric_dependent_pbe0": 6.322, "dielectric_dependent_pbe0_with_vibrations": 5.992}, "cations": {"Mg": {"anions_around": 4.7, "median_bond_angstrom": 2.038}, "Ta": {"anions_around": 5.25, "median_bond_angstrom": 1.941}}, "largest_force_left_ev_angstrom": 0.037, "structure_from_learned_potential": {"lattice_angstrom": [[11.61, 0.0, 0.0], [0.0, 11.61, 0.0], [0.0, 0.0, 11.61]], "sites_fractional": [["O", 0.7433, 0.0154, 0.8812], ["Mg", 0.9699, 0.9272, 0.24], ["Ta", 0.6736, 0.7394, 0.3568], ["O", 0.3885, 0.1619, 0.5636], ["Mg", 0.8441, 0.6262, 0.5339], ["O", 0.6792, 0.6761, 0.2025], ["O", 0.6043, 0.8118, 0.5022], ["Mg", 0.4581, 0.7165, 0.1087], ["O", 0.971, 0.0905, 0.7545], ["O", 0.5435, 0.2532, 0.9894], ["Ta", 0.9855, 0.8541, 0.5434], ["O", 0.3626, 0.2117, 0.8054], ["O", 0.4047, 0.0715, 0.1002], ["O", 0.3834, 0.8737, 0.2044], ["O", 0.9885, 0.702, 0.5677], ["Ta", 0.5252, 0.0033, 0.2014], ["O", 0.0822, 0.4783, 0.4743], ["O", 0.492, 0.8173, 0.984], ["Ta", 0.8974, 0.0404, 0.898], ["O", 0.6228, 0.9834, 0.0768], ["O", 0.8508, 0.4898, 0.4387], ["Ta", 0.6856, 0.4253, 0.4183], ["O", 0.5924, 0.874, 0.286], ["O", 0.6656, 0.4351, 0.5881], ["O", 0.1693, 0.4875, 0.9083], ["O", 0.122, 0.272, 0.844], ["O", 0.9486, 0.4269, 0.8209], ["O", 0.3356, 0.9798, 0.7028], ["O", 0.88, 0.5301, 0.2131], ["O", 0.7458, 0.6853, 0.6532], ["Ta", 0.2472, 0.6001, 0.2314], ["Ta", 0.7427, 0.541, 0.132], ["Ta", 0.6183, 0.8927, 0.9326], ["O", 0.9464, 0.8738, 0.8872], ["O", 0.6038, 0.1387, 0.2456], ["O", 0.2367, 0.7351, 0.3347], ["O", 0.4447, 0.0298, 0.3698], ["Ta", 0.6946, 0.8297, 0.6385], ["O", 0.8122, 0.2794, 0.7166], ["Ta", 0.3316, 0.1399, 0.415], ["O", 0.6455, 0.5936, 0.4201], ["O", 0.7388, 0.7879, 0.9682], ["O", 0.099, 0.9089, 0.6475], ["O", 0.0477, 0.2966, 0.6252], ["O", 0.2919, 0.2636, 0.9996], ["Ta", 0.9817, 0.4757, 0.3357], ["Mg", 0.6438, 0.2783, 0.1434], ["O", 0.9531, 0.0349, 0.0517], ["O", 0.1792, 0.2203, 0.4515], ["Ta", 0.9738, 0.2555, 0.7651], ["Mg", 0.5774, 0.9732, 0.4532], ["O", 0.2544, 0.3924, 0.6816], ["Ta", 0.4644, 0.0896, 0.6996], ["Ta", 0.5319, 0.4411, 0.9871], ["O", 0.7957, 0.2112, 0.1701], ["Ta", 0.782, 0.1446, 0.3219], ["O", 0.109, 0.1741, 0.1552], ["O", 0.2556, 0.4344, 0.2058], ["Ta", 0.2429, 0.8854, 0.2787], ["Ta", 0.2054, 0.9181, 0.7746], ["O", 0.2209, 0.0237, 0.3665], ["O", 0.3595, 0.2398, 0.2943], ["O", 0.7243, 0.0224, 0.4026], ["O", 0.8377, 0.9046, 0.6059], ["Ta", 0.1782, 0.3659, 0.5352], ["Mg", 0.213, 0.6547, 0.9335], ["O", 0.5704, 0.0053, 0.6193], ["O", 0.7582, 0.2741, 0.4186], ["Mg", 0.1259, 0.0405, 0.0575], ["O", 0.5552, 0.5859, 0.0455], ["O", 0.0038, 0.3268, 0.3034], ["Ta", 0.9011, 0.7568, 0.9917], ["Mg", 0.0755, 0.1704, 0.3202], ["O", 0.9071, 0.209, 0.9223], ["Mg", 0.9453, 0.2166, 0.0926], ["Ta", 0.4184, 0.1608, 0.9649], ["Ta", 0.0016, 0.4947, 0.9512], ["O", 0.5312, 0.3729, 0.3988], ["O", 0.9319, 0.0824, 0.313], ["O", 0.8197, 0.7555, 0.4071], ["O", 0.6961, 0.4105, 0.0411], ["Ta", 0.4067, 0.4042, 0.2975], ["O", 0.611, 0.8444, 0.7737], ["O", 0.0345, 0.8804, 0.3946], ["Ta", 0.263, 0.3509, 0.8405], ["O", 0.1348, 0.9101, 0.1676], ["O", 0.0888, 0.5782, 0.2595], ["O", 0.404, 0.5749, 0.2835], ["O", 0.1814, 0.0065, 0.9035], ["Mg", 0.1768, 0.3174, 0.1142], ["O", 0.915, 0.8047, 0.1367], ["O", 0.2848, 0.6642, 0.0899], ["O", 0.4864, 0.3861, 0.1506], ["O", 0.0436, 0.663, 0.9593], ["O", 0.5673, 0.2262, 0.7035], ["O", 0.2396, 0.7745, 0.8234], ["O", 0.6147, 0.437, 0.8377], ["Ta", 0.6681, 0.3457, 0.7181], ["O", 0.4948, 0.043, 0.8644], ["O", 0.0203, 0.384, 0.0625], ["O", 0.3049, 0.4114, 0.439], ["O", 0.8507, 0.5835, 0.9987], ["O", 0.3911, 0.4464, 0.9044], ["O", 0.6902, 0.4357, 0.2534]]}, "structure_after_r2scan": {"lattice_angstrom": [[11.541, 0.383, 0.15], [0.383, 11.73, 0.15], [0.15, 0.15, 11.597]], "sites_fractional": [["O", 0.7461, 0.0228, 0.8976], ["Mg", 0.9731, 0.9402, 0.2227], ["Ta", 0.6842, 0.7319, 0.3554], ["O", 0.3806, 0.1616, 0.5681], ["Mg", 0.9063, 0.6049, 0.536], ["O", 0.6768, 0.6788, 0.1984], ["O", 0.6288, 0.8051, 0.5098], ["Mg", 0.4456, 0.7281, 0.0952], ["O", 0.9666, 0.0933, 0.7601], ["O", 0.5434, 0.2535, 0.9862], ["Ta", 0.0133, 0.8589, 0.5351], ["O", 0.3629, 0.2129, 0.8078], ["O", 0.4057, 0.0772, 0.1054], ["O", 0.3875, 0.8739, 0.2127], ["O", 0.0287, 0.7097, 0.5628], ["Ta", 0.5252, 0.0017, 0.2103], ["O", 0.0505, 0.4866, 0.4846], ["O", 0.4917, 0.8206, 0.9659], ["Ta", 0.9, 0.0413, 0.9077], ["O", 0.6158, 0.9651, 0.0817], ["O", 0.8383, 0.488, 0.4313], ["Ta", 0.6771, 0.435, 0.4189], ["O", 0.6063, 0.8786, 0.2995], ["O", 0.6437, 0.4356, 0.5855], ["O", 0.1605, 0.487, 0.8981], ["O", 0.1204, 0.2705, 0.8407], ["O", 0.941, 0.4279, 0.8227], ["O", 0.3461, 0.9773, 0.7157], ["O", 0.8709, 0.5125, 0.2015], ["O", 0.7928, 0.6671, 0.6516], ["Ta", 0.2392, 0.6014, 0.2257], ["Ta", 0.7258, 0.5386, 0.1238], ["Ta", 0.6176, 0.8985, 0.9275], ["O", 0.9484, 0.8747, 0.898], ["O", 0.6083, 0.1317, 0.2418], ["O", 0.2357, 0.732, 0.329], ["O", 0.4491, 0.0294, 0.3777], ["Ta", 0.7292, 0.8096, 0.6348], ["O", 0.8068, 0.288, 0.721], ["Ta", 0.327, 0.1391, 0.4198], ["O", 0.6243, 0.5978, 0.4141], ["O", 0.7386, 0.7905, 0.9746], ["O", 0.1168, 0.9182, 0.6383], ["O", 0.0378, 0.2967, 0.6278], ["O", 0.2857, 0.2656, 0.9999], ["Ta", 0.9726, 0.4787, 0.3228], ["Mg", 0.6393, 0.273, 0.1365], ["O", 0.9572, 0.036, 0.0624], ["O", 0.1729, 0.2223, 0.4571], ["Ta", 0.9668, 0.2573, 0.7715], ["Mg", 0.5869, 0.9658, 0.4589], ["O", 0.2405, 0.3904, 0.6757], ["Ta", 0.4649, 0.092, 0.7], ["Ta", 0.5201, 0.442, 0.9882], ["O", 0.7952, 0.2196, 0.175], ["Ta", 0.7774, 0.1486, 0.327], ["O", 0.1095, 0.1716, 0.1568], ["O", 0.2511, 0.4393, 0.1966], ["Ta", 0.2372, 0.8853, 0.2837], ["Ta", 0.211, 0.918, 0.7744], ["O", 0.2233, 0.0291, 0.3645], ["O", 0.356, 0.2392, 0.2988], ["O", 0.7284, 0.0289, 0.4142], ["O", 0.8592, 0.8958, 0.5941], ["Ta", 0.1597, 0.3698, 0.5346], ["Mg", 0.2085, 0.6472, 0.929], ["O", 0.5712, 0.0061, 0.6199], ["O", 0.7532, 0.2789, 0.4178], ["Mg", 0.1331, 0.0453, 0.0553], ["O", 0.545, 0.5851, 0.0472], ["O", 0.0274, 0.3343, 0.3011], ["Ta", 0.8997, 0.7585, 0.0013], ["Mg", 0.0771, 0.1674, 0.3241], ["O", 0.9059, 0.21, 0.9297], ["Mg", 0.9458, 0.2188, 0.0958], ["Ta", 0.4209, 0.1649, 0.968], ["Ta", 0.9929, 0.4937, 0.9501], ["O", 0.5246, 0.3742, 0.3976], ["O", 0.9334, 0.0877, 0.3164], ["O", 0.8337, 0.723, 0.4001], ["O", 0.6882, 0.4097, 0.0363], ["Ta", 0.3996, 0.4014, 0.2996], ["O", 0.6496, 0.8454, 0.7703], ["O", 0.0578, 0.8857, 0.3808], ["Ta", 0.2545, 0.3507, 0.8375], ["O", 0.1448, 0.9125, 0.1611], ["O", 0.0782, 0.5858, 0.2633], ["O", 0.3926, 0.5669, 0.2832], ["O", 0.1696, 0.0067, 0.898], ["Mg", 0.1731, 0.3162, 0.1261], ["O", 0.9153, 0.8087, 0.1438], ["O", 0.28, 0.6672, 0.0833], ["O", 0.4818, 0.3809, 0.1488], ["O", 0.039, 0.6566, 0.9652], ["O", 0.5665, 0.2222, 0.7035], ["O", 0.2396, 0.7724, 0.825], ["O", 0.6027, 0.436, 0.8364], ["Ta", 0.6549, 0.3449, 0.7162], ["O", 0.5024, 0.0447, 0.8683], ["O", 0.019, 0.381, 0.0595], ["O", 0.2825, 0.4138, 0.431], ["O", 0.8443, 0.5864, 0.9992], ["O", 0.381, 0.4456, 0.9051], ["O", 0.6761, 0.4462, 0.2516]]}, "run_times": ["r²SCAN and HSE06 on the channel's crystal in our DFT code (4 atoms): 11 s on 16 vCPUs (Intel Xeon).", "melt, quench and vibrations of the glass with PET-MAD, 6 runs (104 atoms): 2,149 to 2,491 s each on 4 vCPUs (AMD EPYC).", "r²SCAN relaxation of the glass in our DFT code, 6 runs (104 atoms): 191 to 600 s each on 16 vCPUs (AMD EPYC, Intel Xeon).", "levels of the glass in our DFT code, once with HSE06 and twice with dielectric-dependent PBE0, 6 runs (104 atoms): 211 to 455 s each on 16 vCPUs (AMD EPYC, Intel Xeon).", "melt and quench of the insulator on the channel with PET-MAD, 10 runs (290 atoms): 574 to 5,122 s each on 16 vCPUs (AMD EPYC, Intel Xeon).", "r²SCAN relaxation of the stack in our DFT code, 10 runs (380 atoms): 436 to 2,173 s each on 16 vCPUs (AMD EPYC, Intel Xeon)."]}